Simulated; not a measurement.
{"formula": "C13H9BrN4", "space_group": "Cc", "property": "refractive index and optical absorption", "method": {"name": "r²SCAN+rVV10 by independent particles, moved to HSE06's gap, without excitons, local fields, phonons or spin–orbit coupling", "program": "dft", "known_error": "In our tests on three crystals of molecules or rare-gas atoms the refractive index was 6 to 9% too high, partly because their relaxed cells are denser than the measured ones."}, "notes": ["Local fields, which are strong in a molecule or a molecular ion, would lower the index most along its bonds, and can halve the birefringence.", "The onsets rest on HSE06's gap, which is too narrow in such crystals, and leave out excitons, which lower a real edge and so take back much of that error, or reverse it. In our two tests, that gap lay 0.3 and 0.4 eV above the measured edge of absorption.", "The remaining notes are on the crystal's structure and ground state.", "In a crystal of molecules, the gap in r²SCAN+rVV10 was typically 35 to 45% narrower than by G₀W₀ in our tests."], "values": {"refractive_index_at_long_wavelengths": 1.87, "electronic_permittivity": 3.5, "refractive_index_at_589_nm": 1.95, "refractive_index_at_589_nm_by_polarisation": {"at 19° from a": 1.53, "along b": 1.95, "at 22° from c": 2.29}, "birefringence_at_long_wavelengths": 0.629, "birefringence_at_589_nm": 0.752, "abbe_number": 14, "onset_of_direct_absorption_at_1_per_μm_eV": 3.76, "onset_above_band_gap_eV": 0.01, "onset_of_direct_absorption_at_10_per_μm_eV": 3.77, "direct_absorption_at_589_nm_per_μm": 0, "efficiency_of_an_ideal_solar_cell_0.5_μm_thick_by_direct_absorption_percent": 0.4}, "structure": {"cell": {"a": 10.846, "b": 10.996, "c": 9.693, "beta": 93.03}, "sites": [["C", "4a", 0, 0.0684, 0], ["C", "4a", 0.0168, 0.2754, 0.0799], ["C", "4a", 0.0314, 0.1515, 0.1047], ["C", "4a", 0.1906, 0.2966, 0.6129], ["C", "4a", 0.2096, 0.3901, 0.7078], ["C", "4a", 0.2168, 0.1764, 0.6464], ["C", "4a", 0.2535, 0.3619, 0.8411], ["C", "4a", 0.2604, 0.1483, 0.7794], ["C", "4a", 0.2776, 0.2412, 0.8756], ["C", "4a", 0.3928, 0.2225, 0.2129], ["C", "4a", 0.441, 0.2664, 0.3465], ["C", "4a", 0.4557, 0.3909, 0.3713], ["C", "4a", 0.4716, 0.1833, 0.4518], ["H", "4a", 0.0084, 0.0285, 0.5193], ["H", "4a", 0.0386, 0.3412, 0.1608], ["H", "4a", 0.0667, 0.1199, 0.2052], ["H", "4a", 0.1902, 0.4836, 0.6793], ["H", "4a", 0.2061, 0.105, 0.5699], ["H", "4a", 0.2675, 0.4327, 0.9177], ["H", "4a", 0.2835, 0.0554, 0.8063], ["H", "4a", 0.4314, 0.4549, 0.2894], ["H", "4a", 0.4591, 0.0868, 0.4334], ["N", "4a", 0.3213, 0.2114, 0.0114], ["N", "4a", 0.3359, 0.0971, 0.0537], ["N", "4a", 0.3551, 0.293, 0.1069], ["N", "4a", 0.3813, 0.1027, 0.1807], ["Br", "4a", 0.1253, 0.3323, 0.4317]], "relaxed_in": "r²SCAN+rVV10", "starting_structure": "a measured one from the Crystallography Open Database"}, "ground_state": {"method": "r²SCAN+rVV10", "program": "dft", "energy_above_hull_meV_per_atom": 318, "magnetic_order": "none"}, "notes_on_the_results": {"notes": ["Every transition is moved up by 0.73 eV, which makes the least direct gap 3.76 eV, as in HSE06. That is also its band gap, to within 0.02 eV.", "The transition across r²SCAN+rVV10's least direct gap, at Γ, is allowed: its Kane energy 2|p|²/m is 1.89 eV, as a mean over polarisations.", "Some polarisation reaches 1 per μm at 3.76 eV, and at 4.37 eV all of them do, a spread of 0.61 eV. The first polarisation lies at 26° from c and the last at 14° from a, 81° apart.", "Up to 11 eV, the mean ε₂, smoothed by 0.1 eV, has 6 peaks, of which the lowest in energy and the most prominent are 4.1 at 3.9 eV, 4.0 at 5.4 eV, 3.2 at 6.4 eV and 2.7 at 9.3 eV.", "The remaining notes are on the crystal's structure and ground state.", "Its volume ends 7% smaller than in the measured structure from which it began. The calculation leaves out thermal and zero-point expansion."]}, "run_times": {"this_property": ["HSE06 single point with band energies (54 atoms, 12 k-points, bands at 5 k-points): 82 s on 16 vCPUs (Intel Xeon).", "r²SCAN+rVV10 single point with independent-particle optics (54 atoms, 32 k-points, 224 bands, k·p interpolation between the k-points): 57 s on 16 vCPUs (Intel Xeon).", "r²SCAN+rVV10 single point with independent-particle optics (54 atoms, 32 k-points, 1 k-point for the optics, 77 empty bands): 36 s on 16 vCPUs (Intel Xeon).", "Together these used 47 vCPU-minutes."]}}